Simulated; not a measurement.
{"formula": "AgAuBr2", "space_group": "C2/m", "property": "effective masses", "method": {"name": "r²SCAN+rVV10 without spin–orbit coupling or phonons, as the bare bands' conductivity masses, averaged over each edge's carriers at 300 K", "program": "The DFT code and BoltzTraP2 26.3.1", "known_error": "In our tests against HSE06 with spin–orbit coupling, r²SCAN's mean masses were 8% off for the electrons of 12 semiconductors and 13% off for the holes of nine, which were mostly too light."}, "notes": ["The layers lie in the bc plane.", "A carrier's mass is the harmonic mean over directions.", "The distance to the next band is the least at one k-point, among the states within 0.1 eV of the edge.", "Spin–orbit coupling on its heavy atoms can change the masses markedly.", "Coordinates of k are in the reciprocal axes of the conventional cell.", "The remaining notes are on the crystal's structure and ground state.", "r²SCAN+rVV10 puts Cu's and Ag's filled d levels too high, so such a compound's gap is typically 1 to 2 eV too narrow, and can close.", "With spin–orbit coupling a gap in r²SCAN+rVV10 is usually too narrow, so it needn't be nearer the real one than the gap without."], "caution": "Some of these results are doubtful; see the notes after them.", "values": {"electron_mass_mₑ": 0.48, "electron_masses_by_direction_mₑ": {"at 18° from [10−1]": 0.33, "along b": 0.36, "at 32° from [101]": 2.3}, "electron_mass_within_layers_mₑ": 0.46, "electron_density_of_states_mass_mₑ": 1.1, "effective_density_of_conduction_states_at_300_K_per_cm3": 2.7e+19, "conduction_bottom_at": "Γ", "distance_to_the_next_conduction_band_eV": 1.32, "hole_mass_mₑ": 0.85, "hole_masses_by_direction_mₑ": {"along b": 0.45, "at 6° from a": 1.1, "at 6° from the normal to the ab plane": 2.7}, "hole_mass_within_layers_mₑ": 0.77, "hole_density_of_states_mass_mₑ": 1.1, "effective_density_of_valence_states_at_300_K_per_cm3": 2.7e+19, "valence_top_at": "zone-boundary point k = (1, 0, 0)", "distance_to_the_next_valence_band_eV": 0.26}, "structure": {"cell": {"a": 12.477, "b": 3.875, "c": 4.48, "beta": 94.15}, "sites": [["Ag", "2a", 0, 0, 0], ["Au", "2d", 0, 0.5, 0.5], ["Br", "4i", 0.3434, 0, 0.7906]], "relaxed_in": "r²SCAN+rVV10", "starting_structure": "a calculated one from the Alexandria database"}, "ground_state": {"method": "r²SCAN+rVV10", "program": "dft", "energy_above_hull_meV_per_atom": 60, "magnetic_order": "none"}, "notes_on_the_results": {"notes": ["HSE06 puts the conduction bottom near k = (0.15, 0.46, −0.46), so the electrons' masses may differ from these.", "With spin–orbit coupling the conduction bottom is at a point near k = (0.13, 0.46, −0.46), so the electrons' masses may differ from these."]}, "run_times": {"this_property": ["r²SCAN+rVV10 single point with band energies, 5 runs (4 atoms, 100 k-points): from 12 s (bands at 148 k-points) to 23 s (bands at 320 k-points) on 4 vCPUs (Intel Xeon), summing to 87 s.", "BoltzTraP2, band interpolation and Boltzmann transport (4 atoms, 3 bands, 670 irreducible k-points): 11 s on 4 vCPUs (AMD EPYC).", "Together these used 6.5 vCPU-minutes."]}}